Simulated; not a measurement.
{"formula": "YAu8In2", "space_group": "C2/m", "property": "Mössbauer parameters", "of": {"nucleus": "197Au"}, "method": {"name": "r²SCAN", "program": "dft", "known_error": "Those of linear gold(I) were 11 to 38% too small, and those of square-planar gold(III) up to 1.9 mm/s off, most of all where the measured one is near zero."}, "notes": ["Spin–orbit coupling is left out, which can move the gradients at and beside Au and In. In our tests it moved some heavy elements' by next to nothing, and Bi's in Bi₂Se₃ by over half.", "Where the asymmetry is near 1, the signs and Vzz's axis say little.", "The line was fitted to shifts from −1.47 to +2.45 mm/s, so one outside that range may be further off."], "values": {"sites": {"Au1": {"isomer_shift_mm_per_s": null, "quadrupole_splitting_mm_per_s": 1.94, "Vzz_1e21_V_per_m2": 16.0, "asymmetry": 0.97, "Vzz_axis": "at 77° to its shortest bond (to In)"}, "Au2": {"isomer_shift_mm_per_s": null, "quadrupole_splitting_mm_per_s": 1.8, "Vzz_1e21_V_per_m2": 16.9, "asymmetry": 0.11, "Vzz_axis": "at 77° to its shortest bond (to Au)"}, "Au3": {"isomer_shift_mm_per_s": null, "quadrupole_splitting_mm_per_s": -2.27, "Vzz_1e21_V_per_m2": -21.2, "asymmetry": 0.24, "Vzz_axis": "towards a neighbouring Au"}, "Au4": {"isomer_shift_mm_per_s": null, "quadrupole_splitting_mm_per_s": 2.05, "Vzz_1e21_V_per_m2": 19.2, "asymmetry": 0.19, "Vzz_axis": "at 77° to its shortest bond (to Au)"}}}, "structure": {"cell": {"a": 13.606, "b": 4.721, "c": 8.068, "beta": 123.94}, "sites": [["Y", "2a", 0, 0, 0], ["Au", "4i", 0.0754, 0, 0.7174], ["Au", "4i", 0.1813, 0, 0.4708], ["Au", "4i", 0.3288, 0, 0.9324], ["Au", "4i", 0.4503, 0, 0.7137], ["In", "4i", 0.3105, 0, 0.2794]], "relaxed_in": "r²SCAN", "starting_structure": "a calculated one from the Alexandria database"}, "ground_state": {"method": "r²SCAN", "program": "dft", "energy_above_hull_meV_per_atom": 39, "magnetic_order": "none"}, "notes_on_the_results": {"notes": ["The parameters are for atoms at rest. Velocities are for the γ ray of 77.3 keV. The splitting has the sign of eQVzz, for the ground level's tabulated quadrupole moment Q of +547 mb (Stone, IAEA, INDC(NDS)-0833, 2021). A site's number counts its element's sites in the structure's order.", "At Au1 the isomer shift comes out as +1.66 mm/s.", "At Au2 the isomer shift comes out as +0.69 mm/s.", "At Au3 the isomer shift comes out as +2.82 mm/s.", "At Au4 the isomer shift comes out as +1.59 mm/s.", "By Löwdin's projections in the DFT code, Au2's d orbitals hold 9.72 electrons, and dxy + dx²−y² − (dxz + dyz)/2 − dz² is +0.01, with z along the axis of Vzz; Au3's d orbitals hold 9.69 electrons, and dxy + dx²−y² − (dxz + dyz)/2 − dz² is +0.01, with z along the axis of Vzz; Au4's d orbitals hold 9.69 electrons, and dxy + dx²−y² − (dxz + dyz)/2 − dz² is −0.01, with z along the axis of Vzz. These counts move charge from anions to cations, so they compare only between sites with like neighbours, and to about 0.03 electron. A positive imbalance makes Vzz more positive, but uneven p orbitals, which aren't counted, often outweigh it.", "The isomer shift is against a source in Pt, from the density at the nucleus by a straight line that is fitted to the measured shifts of 12 sites. It misses those by nearly a fifth of their range, so the shift isn't given as a value."]}, "run_times": {"this_property": ["r²SCAN single point with electric field gradients (11 atoms, 864 k-points): 39 s on 16 vCPUs (Intel Xeon).", "r²SCAN single point with electric field gradients on a coarser k-mesh as a check (11 atoms, 432 k-points): 2.4 min on 4 vCPUs (Intel Xeon).", "r²SCAN single point (11 atoms, 432 k-points): 30 s on 16 vCPUs (Intel Xeon).", "Together these used 28 vCPU-minutes."]}}